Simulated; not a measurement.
{"formula": "CsMn2P2", "space_group": "I4/mmm", "property": "relaxed structure and formation energy", "method": {"name": "r²SCAN", "program": "dft", "known_error": "On magnetic metals in our tests, it missed measured formation enthalpies by 0.08 eV per atom and volumes by 2% on average. Its competing phases and elements may have used any of our builds. Put on one zero, their energies agreed within 0.13 meV per atom in nine of ten, but about one magnetic run in fifty ended in another state."}, "notes": ["The hull is built from a list of measured and predicted phases of these elements, in the same method. Most of those were relaxed by a learned potential and then loosely by DFT, which in a few left the potential's cell as it was.", "In our tests the cohesive energies of 22 transition metals missed by 0.4 eV per atom on average, and a compound carries its elements' errors in proportion.", "The states at the Fermi level are averaged over about 0.1 eV.", "The formation energy is relative to bcc Cs, antiferromagnetic δ-Mn (lower in r²SCAN than its usual form) and black P (measured enthalpies usually start from red P or else from white P, which lies higher).", "Our list of phases has no other structure of this formula, so none was compared.", "r²SCAN can give a metal moments that are too large, or that the real one lacks, and can choose the wrong order.", "r²SCAN's large moments on Mn made several metals' volumes over 5% too large in our tests."], "structure": {"cell": {"a": 4.178, "c": 13.954}, "sites": [["Cs", "2a", 0, 0, 0], ["Mn", "4d", 0, 0.5, 0.25], ["P", "4e", 0, 0, 0.3319]], "relaxed_in": "r²SCAN", "before_relaxation": {"source": "a measured one from the Crystallography Open Database", "space_group": "I4/mmm", "cell": {"a": 4.098, "c": 14.215}, "sites": [["Cs", "2a", 0, 0, 0], ["Mn", "4d", 0, 0.5, 0.25], ["P", "4e", 0, 0, 0.3362]]}}, "values": {"formation_energy_eV_per_atom": -0.679, "energy_above_hull_meV_per_atom": 0, "cohesive_energy_eV_per_atom": 3.46, "band_gap_eV": 0.0, "states_at_fermi_level_per_eV_per_atom": 0.76, "unenhanced_sommerfeld_coefficient_mJ_per_K2_per_mol_of_atoms": 1.8, "density_g_per_cm3": 4.16, "volume_Å3_per_atom": 24.35, "magnetic_order": "antiferromagnetic", "kind_of_order_is_decided_in_this_method": true, "net_moment_μB_per_formula_unit": 0.0, "dimensions_of_bonding": 3, "is_polar": false, "nearest_neighbours_Å": {"Mn–P": 2.38, "Cs–P": 3.77}, "neighbours": {"Cs": "8 P at 3.77 Å [CsP₈ cube]", "Mn": "4 P at 2.38 Å and 4 Mn at 2.95 Å [MnP₄ tetrahedron, angles 103 to 123°]", "P": "4 Mn at 2.38 Å and 4 Cs at 3.77 Å"}, "lowest_mixture_of_other_formulas": [{"formula": "CsMn4P3", "space_group": "P4/mmm", "share_of_atoms": 0.686, "formation_energy_eV_per_atom": -0.658, "structure_is_from": "our own calculations"}, {"formula": "CsMnP", "space_group": "P4/nmm", "share_of_atoms": 0.171, "formation_energy_eV_per_atom": -0.66, "structure_is_from": "the Materials Project"}, {"formula": "Cs2P3", "space_group": "Fmmm", "share_of_atoms": 0.143, "formation_energy_eV_per_atom": -0.614, "structure_is_from": "the Materials Project"}], "energy_above_that_mixture_meV_per_atom": -27}, "measured": ["Measured at an unlisted temperature: a = 4.098 Å and c = 14.215 Å (Zeitschrift für anorganische und allgemeine Chemie 628, 2772, 2002; COD 1532366). The relaxed volume is 2.0% larger. In the measured cell, the relaxed fractional coordinates put every atom within 0.07 Å of its measured place.", "The measured magnetic order is antiferromagnetic, in a C-type pattern, at 3.5 K, by neutron diffraction, on a powder (Hummel, thesis, 2015).", "The measured ordered moment of its Mn atoms is 2.94 μB, at 3.5 K, by neutron diffraction, on a powder (Hummel, thesis, 2015).", "The measured direction of the moments is along c, at 3.5 K, by neutron diffraction, on a powder (Hummel, thesis, 2015).", "A real order can be non-collinear, or repeat over a longer distance than any of the few arrangements that are calculated.", "An ordered moment that is measured by neutrons includes the orbital part, and in an antiferromagnet is lowered by zero-point fluctuations of the spins, while a calculated one is the spin within a sphere.", "Measured: volume 23.87 Å³/atom (diffraction)."], "notes_on_the_results": {"notes": ["DFT reaches this structure both by itself and after a learned potential has taken the relaxation's first steps. No distortion of lower symmetry was looked for, except any that an order of spins or orbitals brings, so the crystal may be unstable against one.", "Through its 4 P, Mn shares edges with 4 Mn, and corners with 4 Mn (Mn–P–Mn 123°). That count leaves out Cs.", "The relaxed crystal is itself among the listed phases, one from our own calculations."]}, "run_times": {"relaxation_and_ground_state": ["r²SCAN single point, 34 runs: from 6 s (5 atoms, 512 k-points, light settings) to 27 s (5 atoms, 800 k-points, spin-polarised) on 4 vCPUs (AMD EPYC), summing to 6.2 min.", "r²SCAN single point, 14 runs (spin-polarised): from 5 s (10 atoms, 288 k-points, light settings) to 14 s (20 atoms, 128 k-points, light settings) on 16 vCPUs (AMD EPYC), summing to 2.1 min.", "r²SCAN relaxation, 2 runs (5 atoms, spin-polarised, 5 steps): 10 s (147 k-points) and 15 s (400 k-points) on 4 vCPUs (AMD EPYC).", "r²SCAN relaxation, 14 runs (spin-polarised): from 5 s (5 atoms, 400 k-points, 2 steps) to 24 s (20 atoms, 96 k-points, 5 steps) on 16 vCPUs (AMD EPYC), summing to 2.5 min.", "r²SCAN relaxation (5 atoms, 400 k-points, spin-polarised, 8 steps): 36 s on 16 vCPUs (AMD EPYC).", "r²SCAN single point with band energies (10 atoms, 392 k-points, bands at 111 k-points, spin-polarised): 12 s on 16 vCPUs (AMD EPYC).", "Together these used 1.9 vCPU-hours."]}}